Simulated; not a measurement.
{"formula": "YInTeO6", "space_group": "P-31c", "property": "band gap", "method": {"name": "HSE06, without phonons or spin–orbit coupling, but for the values that name the coupling", "program": "dft"}, "notes": ["HSE06's band edges were sought on its k-mesh, at points where the ground state's bands lie at or near their edges, and where its own levels pointed to a narrower gap. So a place that symmetry doesn't fix is usually taken from those bands, and is only rough.", "The change that spin–orbit coupling makes to the gap is from HSE06 made self-consistent with it.", "Coordinates of k are in the reciprocal axes of the conventional cell."], "structure": {"cell": {"a": 5.349, "c": 9.566}, "sites": [["Y", "2b", 0, 0, 0], ["In", "2c", "1/3", "2/3", 0.25], ["Te", "2d", "2/3", "1/3", 0.25], ["O", "12i", 0.0329, 0.3704, 0.6363]], "relaxed_in": "r²SCAN", "starting_structure": "a calculated one from the Alexandria database"}, "values": {"band_gap_eV": 4.73, "gap_type": "indirect, but nearly direct", "valence_top_at": "near k = (0.35, 0.31, 0.42)", "conduction_bottom_at": "Γ", "least_direct_gap_eV": 4.76, "least_direct_gap_at": "Γ", "band_gap_with_spin_orbit_eV": 4.74, "least_direct_gap_with_spin_orbit_eV": 4.76}, "ground_state": {"method": "r²SCAN", "program": "dft", "energy_above_hull_meV_per_atom": 34, "band_gap_eV": 3.6, "band_gap_with_spin_orbit_eV": 3.61, "magnetic_order": "none"}, "notes_on_the_results": {"on_the_method": {"known_error": "In our tests on crystals other than halides to which it gave 4 to 6 eV, HSE06 missed 14 measured band gaps by 0.4 eV on average, nearly always too narrow, and 28 edges of absorption by as much, either way."}}, "run_times": {"this_property": ["HSE06 single point with band energies, 2 runs (18 atoms, bands at 1 k-point): 14 s (18 k-points) and 20 s (32 k-points) on 16 vCPUs (AMD EPYC).", "HSE06+SOC single point with band energies (18 atoms, 18 k-points, bands at 1 k-point): 2.0 min on 16 vCPUs (AMD EPYC).", "Together these used 41 vCPU-minutes."]}}